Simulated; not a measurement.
{"material": "AlN with Er on 8.33% of the cation sites, stress-free", "series": ["AlN with 4 X on cation sites, in a cell of 48 formula units, stress-free: the element X changes", "AlN with n Er on cation sites, in a cell of 48 formula units, stress-free: the number n changes"], "method": "Plane-wave PAW DFT in our DFT code, with static nuclei, in a neutral periodic cell of 48 formula units, Al44Er4N48. Structures were searched with the learned potential PET-MAD, which also proposed the steps, and relaxed on r²SCAN+rVV10's forces at the k-point (¼, ¼, ¼). Values in r²SCAN, PBEsol and LDA are each relaxed again in that functional, on its own lattice, and HSE06's are single points on the r²SCAN+rVV10 structures. Energies, gaps and charges are taken on four k-points that include Γ, after a search for lower electronic states, which also tries spin in the main method, and in the others if the gap is narrow. A gap is between the last filled and the first empty level there, a defect's included. The smooth cutoff is centred at 570 eV, or 510 eV in HSE06. The cell's size and c/a are free, and it keeps its hexagonal shape. The cations are in one fixed quasi-random arrangement. The 4f shell of Er is held in the core. Coordinations are Hoppe's effective ones, with their weighted bond lengths. The dopants' and vacancies' sites aren't searched again in the reversed state, so it can differ in energy. Uniform reversal is a climbing elastic band on which the columns of atoms along c are held in step. The atoms are otherwise free. A barrier is its top over the starting state. That top wasn't tested for a second unstable direction, so a lower way may lie beside it. The polarisation is half the charge that a reversal moves along c, by Berry phases. Those phases, and the images' and the reversed state's energies, are at (¼, ¼, ¼). The steepest slope is the field along c at which the band's own path would run downhill throughout. Nothing is relaxed in a field, so it only estimates the intrinsic coercive field. Real films switch by nuclei and moving walls, at lower fields. The free path holds no atoms, and its barrier depends on the cell's size. It was searched with PET-MAD, on which its way between the saddles rests. The other methods have only the saddle that is highest in the main one.", "known_errors": ["The checks against measurements give mean differences, for r²SCAN+rVV10 unless another method is named. Our marks were set beforehand. A value's is in brackets, and changes between compositions or stresses have to be within 50% of their size, with 80% going the right way.", "The polarisation, against the remanent one of AlScN, AlBN, AlYN, AlGdN, GaScN and ZnMgO films: 7% off on 15 values (mark 10%); the changes are 37% off; 6 of 6 go the right way. This met our marks.", "The steepest slope of a uniform reversal's energy against its polarisation, in stress-free cells, against alloy films' coercive fields: 4.0 times as large on 9 values (mark 50%). This missed our marks. In clamped AlScN it's 6 times. Films switch by nuclei and moving walls.", "That slope's relative changes, against those of coercive fields: the changes are 39% off; 12 of 14 go the right way. This met our marks.", "Barriers have no measured values. Other dopants weren't checked, nor the effects of vacancies.", "VASP's r²SCAN+rVV10 differs by 1% on 6 barriers (of 228 meV per formula unit on average).", "In undoped crystals, on 24 barriers (of 409 meV per formula unit on average), the differences from the RPA are 3% for r²SCAN+rVV10, 4% for r²SCAN, 8% for PBEsol, 4% for LDA and 2% for HSE06.", "The free path is searched twice, the second time harder, and the lower sound one is kept. ", "Our DFT code warns that the Berry phases' mesh is coarse, but 2×2×4 k-points changed 7 polarisations by 0.2% at most.", "Another quasi-random arrangement of the dopants changed 12 uniform barriers by 4% on average, and 19 meV per formula unit at most."], "starting_state": {"r²SCAN+rVV10": {"a_A": 3.163, "c_A": 5.018, "c_over_a": 1.587, "mean_u": 0.3843, "least_and_most_buckling_of_a_column_A": [0.42, 0.64], "volume_per_cation_site_A3": 21.73, "by_element": {"Al": {"coordination": 4.0, "bond_A": 1.898, "bader_charge_e": 2.5}, "Er": {"coordination": 4.0, "bond_A": 2.174, "bader_charge_e": 1.9}, "N": {"coordination": 3.8, "bond_A": 1.906, "bader_charge_e": -2.45}}}, "gap_eV": {"r²SCAN+rVV10": 4.27, "HSE06": 5.03}}, "uniform_reversal": {"by the layered hexagonal structure": {"motion": "Each buckled layer flattens, and buckles the other way.", "barrier_meV_per_formula_unit": {"r²SCAN+rVV10": 215.1, "r²SCAN": 224.4, "PBEsol": 177.8, "LDA": 176.6, "HSE06": 213.1}, "polarisation_uC_per_cm2": {"r²SCAN+rVV10": 127.5, "r²SCAN": 127.3, "PBEsol": 126.4, "LDA": 128.4}, "steepest_slope_as_a_field_there_and_back_MV_per_cm": {"r²SCAN+rVV10": [28.6, 28.5], "r²SCAN": [29.8, 29.2], "PBEsol": [24.4, 24.4], "LDA": [24.8, 24.8]}, "reversed_state's_energy_meV_per_formula_unit": {"r²SCAN+rVV10": 0.5, "r²SCAN": 0.5, "PBEsol": 0.3, "LDA": 0.4}, "r²SCAN+rVV10": {"anions'_mean_travel_against_the_cations_A": 1.161, "effective_charge_of_an_anion_over_that_travel_e": -2.98, "images": {"charge_switched_uC_per_cm2": [0.0, 8.0, 18.7, 34.7, 57.6, 104.9, 129.0, 149.9, 198.3, 220.6, 236.4, 247.0, 255.0], "energy_meV_per_formula_unit": [0.0, 15.1, 54.5, 114.3, 176.0, 215.1, 213.8, 214.9, 174.2, 113.6, 55.0, 15.7, 0.5], "largest_force_left_eV_per_A": 0.08}}, "top": {"r²SCAN+rVV10": {"a_A": 3.334, "c_A": 4.281, "c_over_a": 1.284, "mean_u": 0.4809, "least_and_most_buckling_of_a_column_A": [0.05, 0.09], "volume_per_cation_site_A3": 20.6, "by_element": {"Al": {"coordination": 4.4, "bond_A": 1.945, "bader_charge_e": 2.52}, "Er": {"coordination": 4.9, "bond_A": 2.192, "bader_charge_e": 1.89}, "N": {"coordination": 4.3, "bond_A": 1.954, "bader_charge_e": -2.47}}}, "gap_eV": {"r²SCAN+rVV10": 3.37, "HSE06": 4.1}}}}, "lowest_free_path_found": {"search": "PET-MAD relaxed 10 paths, towards 1 reversed state. The one that was kept, by its r²SCAN+rVV10 top, began as the route by the layered hexagonal structure, taken by single columns. It has 21 high summits in PET-MAD, of which r²SCAN+rVV10 refined 1.", "barrier_meV_per_formula_unit": {"r²SCAN+rVV10": 75.0, "r²SCAN": 71.5, "PBEsol": 73.3, "LDA": 76.6, "HSE06": 70.8}, "r²SCAN+rVV10": {"barrier_eV_per_cell": 3.6, "barrier_over_the_lowest_uniform_one": 0.35, "columns_at_the_top": {"under a fifth of the way": 16, "on their way": 1, "over four fifths of the way": 7}}, "top": {"r²SCAN+rVV10": {"a_A": 3.174, "c_A": 5.071, "c_over_a": 1.598, "mean_u": 0.4579, "least_and_most_buckling_of_a_column_A": [-0.66, 0.65], "volume_per_cation_site_A3": 22.11, "by_element": {"Al": {"coordination": 3.9, "bond_A": 1.893, "bader_charge_e": 2.5}, "Er": {"coordination": 4.1, "bond_A": 2.19, "bader_charge_e": 1.92}, "N": {"coordination": 3.8, "bond_A": 1.9, "bader_charge_e": -2.45}}}, "gap_eV": {"r²SCAN+rVV10": 3.89, "HSE06": 4.6}}}, "changes": {"from": "AlN, stress-free", "the barrier to uniform reversal by the layered hexagonal structure, in meV per formula unit": {"r²SCAN+rVV10": -11.1, "r²SCAN": -10.4, "PBEsol": -16.7, "LDA": -17.5, "HSE06": -10.5, "methods_agree_on_the_sign": "yes"}, "the barrier on the lowest free path found, in meV per formula unit": {"r²SCAN+rVV10": -20.0, "r²SCAN": -19.9, "PBEsol": -19.2, "LDA": -19.4, "HSE06": -21.2, "methods_agree_on_the_sign": "yes"}, "the polarisation that reverses by the layered hexagonal structure, in μC/cm²": {"r²SCAN+rVV10": -7.5, "r²SCAN": -7.4, "PBEsol": -7.4, "LDA": -7.6, "methods_agree_on_the_sign": "yes"}}, "r²SCAN+rVV10_structure_at_the_top_by_the_layered_hexagonal_structure": {"cell_A": [[10.001, 0.0, 0.0], [0.0, 11.549, 0.0], [0.0, 0.0, 8.562]], "fractional_positions": {"Al": "0.9976 0.0032 0.9747; 0.1634 0.2502 0.9751; 0.0011 0.1666 0.2258; 0.1587 0.4153 0.2158; 0.9944 0.0012 0.4775; 0.1614 0.2521 0.4765; 0.9997 0.1672 0.7259; 0.1589 0.4172 0.7353; 0.9968 0.5008 0.9757; 0.1614 0.7505 0.9746; 0.0029 0.6664 0.2256; 0.1583 0.9154 0.2162; 0.9937 0.4986 0.4763; 0.1590 0.7530 0.4778; 0.0002 0.6647 0.7265; 0.1596 0.9165 0.7359; 0.3309 0.0000 0.9769; 0.5027 0.2423 0.9842; 0.3293 0.1703 0.2174; 0.5066 0.4090 0.2215; 0.5056 0.2435 0.4675; 0.3306 0.1656 0.7348; 0.3281 0.5035 0.9797; 0.4976 0.7534 0.9664; 0.3280 0.6767 0.2165; 0.5018 0.9203 0.2168; 0.5018 0.7545 0.4869; 0.3267 0.6747 0.7347; 0.5040 0.9193 0.7350; 0.6708 0.9992 0.9749; 0.8349 0.2478 0.9765; 0.6713 0.1625 0.2239; 0.8375 0.4100 0.2241; 0.6740 0.9981 0.4769; 0.8341 0.2477 0.4750; 0.6707 0.1602 0.7275; 0.8398 0.4131 0.7281; 0.6746 0.4967 0.9747; 0.8396 0.7532 0.9700; 0.8383 0.9204 0.2241; 0.6770 0.4960 0.4783; 0.8391 0.7535 0.4830; 0.6728 0.6688 0.7282; 0.8361 0.9178 0.7281", "Er": "0.3306 0.9988 0.4733; 0.5015 0.4110 0.7287; 0.3288 0.5042 0.4678; 0.6673 0.6687 0.2244", "N": "0.9986 0.0050 0.2121; 0.1630 0.2501 0.2106; 0.0003 0.1650 0.4693; 0.1447 0.4098 0.4598; 0.9993 0.0024 0.7202; 0.1664 0.2517 0.7212; 0.9993 0.1674 0.9628; 0.1618 0.4164 0.9719; 0.9957 0.5020 0.2128; 0.1620 0.7502 0.2113; 0.9997 0.6630 0.4700; 0.1426 0.9100 0.4612; 0.9987 0.4993 0.7193; 0.1613 0.7535 0.7211; 0.9992 0.6649 0.9625; 0.1613 0.9167 0.9708; 0.3303 0.0015 0.2032; 0.5022 0.2415 0.2150; 0.3303 0.1864 0.4616; 0.5200 0.4072 0.4525; 0.3285 0.9979 0.7334; 0.5019 0.2253 0.7148; 0.3313 0.1688 0.9699; 0.5009 0.4126 0.9823; 0.3312 0.5036 0.2035; 0.4831 0.7616 0.2074; 0.3312 0.6919 0.4659; 0.5210 0.9117 0.4658; 0.3138 0.5104 0.7312; 0.4989 0.7520 0.7252; 0.3299 0.6716 0.9662; 0.5023 0.9206 0.9650; 0.6704 0.9979 0.2118; 0.8365 0.2461 0.2172; 0.6712 0.1616 0.4630; 0.8359 0.4124 0.4661; 0.6713 0.9974 0.7204; 0.8326 0.2480 0.7150; 0.6706 0.1649 0.9688; 0.8374 0.4115 0.9659; 0.6733 0.4827 0.2106; 0.8539 0.7608 0.2151; 0.6681 0.6659 0.4836; 0.8350 0.9176 0.4680; 0.6872 0.5053 0.7205; 0.8386 0.7536 0.7173; 0.6698 0.6680 0.9541; 0.8355 0.9175 0.9645"}}, "run_times": ["one route's r²SCAN+rVV10 relaxations and elastic bands in our DFT code, with starts and steps from PET-MAD (96 atoms): 707 s on 4 vCPUs (AMD EPYC).", "a search for paths with PET-MAD, and its r²SCAN+rVV10 saddles in our DFT code (96 atoms): 2,399 s on 8 vCPUs (AMD EPYC).", "a search for paths with PET-MAD, and its r²SCAN+rVV10 saddles in our DFT code (96 atoms): 5,319 s on 16 vCPUs (AMD EPYC).", "r²SCAN+rVV10 single points in our DFT code, with a search for lower electronic states and Bader charges (96 atoms): 325 s on 16 vCPUs (AMD EPYC).", "the phases, bands and saddle relaxed again in r²SCAN, in our DFT code, with steps from PET-MAD (96 atoms): 343 s on 8 vCPUs (AMD EPYC).", "r²SCAN single points in our DFT code, with a search for lower electronic states (96 atoms): 77 s on 16 vCPUs (AMD EPYC).", "the phases, bands and saddle relaxed again in PBEsol, in our DFT code, with steps from PET-MAD (96 atoms): 257 s on 8 vCPUs (AMD EPYC).", "PBEsol single points in our DFT code, with a search for lower electronic states (96 atoms): 94 s on 16 vCPUs (AMD EPYC).", "the phases, bands and saddle relaxed again in LDA, in our DFT code, with steps from PET-MAD (96 atoms): 212 s on 8 vCPUs (AMD EPYC).", "LDA single points in our DFT code, with a search for lower electronic states (96 atoms): 81 s on 16 vCPUs (AMD EPYC).", "HSE06 single points in our DFT code, with a search for lower electronic states (96 atoms): 28 s on one H200.", "r²SCAN+rVV10 single points in our DFT code, with a search for lower electronic states and Berry phases (96 atoms): 246 s on 8 vCPUs (AMD EPYC).", "r²SCAN single points in our DFT code, with a search for lower electronic states and Berry phases (96 atoms): 216 s on 16 vCPUs (AMD EPYC).", "PBEsol single points in our DFT code, with a search for lower electronic states and Berry phases (96 atoms): 125 s on 16 vCPUs (AMD EPYC).", "LDA single points in our DFT code, with a search for lower electronic states and Berry phases (96 atoms): 98 s on 16 vCPUs (AMD EPYC)."]}